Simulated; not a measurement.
{"formula": "KAcCu2H6", "space_group": "C2/c", "property": "orbital make-up of the electronic states", "method": {"name": "r²SCAN, with Löwdin's projections of the states", "program": "our DFT code", "known_error": "In our tests on 61 crystals, our DFT code and VASP agreed within 0.05 eV on a centre and 1 point on a share nine times in ten, but another choice of orbitals often changes a share by 10 to 60% of itself, and typically moves a centre by 0.1 eV, or by 0.3 for an early metal's d and 0.7 for a metal's p."}, "notes": ["Our DFT code projects the states on free atoms' orbitals, made orthogonal by Löwdin's method, and our own script averages over energy, so counts and shares are approximate.", "A shell's centre is the mean energy of the middle 80% of its filled states, over all its element's atoms, and its marks are the means around their 10% and 90% points. Its count includes its share of the bonds, so a formally empty shell has one too.", "Energies are from the valence-band top, and states are counted down to −12 eV, or −17 for K 3p and Ac 6d. A shell may have gaps between its marks, so its centre is a mean and needn't be a level. Weight in a distant band can pull a mark far out, and the centre too.", "The shares of the highest filled and the lowest empty state are means over any states that are degenerate with them. Those within 0.3 eV can differ, since a flatter band nearby can outweigh that state.", "The rest of the states lies in shells that aren't named, such as most elements' outer s, or in no orbital, as between the atoms. Most metals' empty p shells aren't projected on, so their neighbours' counts and shares take in part of that weight.", "The d shell of Ac is wide enough to take in part of the neighbours' states, so its weight in the filled states can be too high.", "The f shell of Ac is empty in the free atom, so its count is mixed in from other states, and its weight in the filled states depends much on the projection.", "r²SCAN puts the empty f levels of Ac too low, so their share of the lowest empty states can be too high.", "The values leave out spin–orbit coupling.", "The remaining notes are on the crystal's structure and ground state.", "The gap in r²SCAN is typically 20 to 30% too narrow, by our tests."], "values": {"filled_shells": {"K 3p": {"electrons_per_atom": 6.0, "centre_eV": -14.01, "lower_mark_eV": -14.0, "upper_mark_eV": -14.0}, "Ac 6d": {"electrons_per_atom": 1.9, "centre_eV": -2.75, "lower_mark_eV": -5.7, "upper_mark_eV": -0.7}, "Ac 5f": {"electrons_per_atom": 0.4, "centre_eV": -2.54, "lower_mark_eV": -5.2, "upper_mark_eV": -0.5}, "Cu 3d": {"electrons_per_atom": 9.7, "centre_eV": -2.41, "lower_mark_eV": -4.4, "upper_mark_eV": -1.1}, "H 1s": {"electrons_per_atom": 1.3, "centre_eV": -3.61, "lower_mark_eV": -6.0, "upper_mark_eV": -0.8}}, "shares_within_0.3_eV_of_the_valence_band_top_percent": {"Cu 3d": 44, "H 1s": 37, "Ac 6d": 8, "Ac 5f": 7, "the rest": 3}, "shares_within_0.3_eV_of_the_conduction_band_bottom_percent": {"Ac 6d": 69, "Ac 5f": 4, "Cu 3d": 3, "H 1s": 3, "the rest": 21}, "shares_of_the_highest_filled_state_percent": {"H 1s": 41, "Cu 3d": 41, "Ac 5f": 10, "Ac 6d": 5, "the rest": 3}, "shares_of_the_lowest_empty_state_percent": {"Ac 6d": 71, "Cu 3d": 3, "Ac 5f": 3, "H 1s": 2, "the rest": 22}}, "structure": {"cell": {"a": 8.189, "b": 8.476, "c": 8.666, "beta": 102.3}, "sites": [["K", "4e", 0, 0.0818, 0.25], ["Ac", "4e", 0, 0.5741, 0.25], ["Cu", "8f", 0.2252, 0.3417, 0.0958], ["H", "8f", 0.102, 0.2134, 0.9713], ["H", "8f", 0.1622, 0.4862, 0.5341], ["H", "8f", 0.2531, 0.3227, 0.2793]], "relaxed_in": "r²SCAN", "starting_structure": "a calculated one from the Alexandria database"}, "ground_state": {"method": "r²SCAN", "program": "our DFT code", "energy_above_hull_meV_per_atom": 33, "magnetic_order": "none"}, "notes_on_the_results": {"notes": ["The highest energy at which K 3p holds most of the states is −13.95 eV, and the next band begins 6.50 eV above that."]}, "run_times": {"this_property": ["Our DFT code, r²SCAN single point with density of states (20 atoms, 75 k-points, 700-point k-mesh for the density of states): 41 s on 16 vCPUs (Intel Xeon)."]}}